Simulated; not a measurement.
{"formula": "Zn2AlTe4", "space_group": "P-42m", "property": "relaxed structure and formation energy", "method": {"name": "r²SCAN+rVV10", "program": "dft", "known_error": "On compounds with a large volume per atom in our tests, it missed measured formation enthalpies by 0.06 eV per atom and volumes by 1.7% on average. Its competing phases and elements may have used any of our builds. Put on one zero, their energies agreed within 0.13 meV per atom in nine of ten, but about one magnetic run in fifty ended in another state."}, "notes": ["A learned potential took the relaxation's first steps, and DFT finished it. No distortion of lower symmetry was looked for, except any that an order of spins or orbitals brings, so the crystal may be unstable against one.", "The values with spin–orbit coupling rest on a further run, with no atom moved. All the others leave it out.", "The hull is built from a list of measured and predicted phases of these elements, in the same method. Most of those were relaxed by a learned potential and then loosely by DFT, which in a few left the potential's cell as it was.", "The states at the Fermi level are averaged over about 0.1 eV.", "The formation energy is relative to hcp Zn, fcc Al and trigonal Te.", "Our list of phases has no other structure of this formula, so none was compared."], "values": {"formation_energy_eV_per_atom": -0.403, "energy_above_hull_meV_per_atom": 102, "cohesive_energy_eV_per_atom": 2.85, "band_gap_eV": 0.0, "states_at_fermi_level_per_eV_per_atom": 0.73, "unenhanced_sommerfeld_coefficient_mJ_per_K2_per_mol_of_atoms": 1.72, "density_g_per_cm3": 5.34, "volume_Å3_per_atom": 29.66, "magnetic_order": "none", "formation_energy_with_spin_orbit_eV_per_atom": -0.406, "band_gap_with_spin_orbit_eV": 0.0, "states_at_fermi_level_with_spin_orbit_per_eV_per_atom": 0.64, "dimensions_of_bonding": 3, "is_polar": false, "nearest_neighbours_Å": {"Al–Te": 2.62, "Zn–Te": 2.63}, "neighbours": {"Zn": "4 Te at 2.63 Å [ZnTe₄ tetrahedron, angles 105 to 115°]", "Al": "4 Te at 2.62 Å [AlTe₄ tetrahedron, angles 105 to 119°]", "Te": "1 Al at 2.62 Å and 2 Zn at 2.63 Å"}, "lowest_mixture_of_other_formulas": [{"formula": "ZnAl2Te4", "space_group": "I-4", "share_of_atoms": 0.5, "formation_energy_eV_per_atom": -0.552, "structure_is_from": "the Materials Project"}, {"formula": "ZnTe", "space_group": "F-43m", "share_of_atoms": 0.429, "formation_energy_eV_per_atom": -0.534, "structure_is_from": "the Materials Project"}, {"formula": "Te", "share_of_atoms": 0.071}], "energy_above_that_mixture_meV_per_atom": 102}, "structure": {"cell": {"a": 6.03, "c": 5.709}, "sites": [["Zn", "2e", 0.5, 0, 0], ["Al", "1b", 0.5, 0.5, 0.5], ["Te", "4n", 0.2354, 0.2354, 0.2682]], "relaxed_in": "r²SCAN+rVV10", "before_relaxation": {"source": "a calculated one from the Alexandria database", "space_group": "P-42m", "cell": {"a": 6.118, "c": 5.79}, "sites": [["Zn", "2e", 0.5, 0, 0], ["Al", "1b", 0.5, 0.5, 0.5], ["Te", "4n", 0.236, 0.236, 0.2697]]}}, "notes_on_the_results": {"notes": ["Through its 4 Te, Zn shares corners with 4 Zn (Zn–Te–Zn 108°) and 4 Al. Through its 4 Te, Al shares corners with 8 Zn.", "No lower state came from starting with parallel or opposed spins."]}, "run_times": {"relaxation_and_ground_state": ["The learned potential PET-MAD, first guess at the structure, which DFT may not use (7 atoms): 14 s on 4 vCPUs (Intel Xeon).", "r²SCAN+rVV10 single point, 11 runs: from 8 s (7 atoms, 150 k-points, light settings) to 28 s (7 atoms, 150 k-points, spin-polarised, light settings) on 4 vCPUs, summing to 2.9 min.", "r²SCAN+rVV10 single point (7 atoms, 150 k-points, spin-polarised, light settings): 12 s on 16 vCPUs (AMD EPYC).", "r²SCAN+rVV10 relaxation (7 atoms, 180 k-points, 5 steps): 8 s on 16 vCPUs (AMD EPYC).", "r²SCAN+rVV10 single point with band energies (7 atoms, 250 k-points, bands at 123 k-points): 10 s on 16 vCPUs (AMD EPYC).", "r²SCAN+rVV10 single point with density of states (7 atoms, 5×5×5 k-mesh, 10×10×10 k-mesh for the density of states): 16 s on 4 vCPUs (Intel Xeon).", "r²SCAN+rVV10+SOC single point with density of states (7 atoms, 5×5×5 k-mesh, 10×10×10 k-mesh for the density of states): 17 s on 16 vCPUs (AMD EPYC).", "Together these used 26 vCPU-minutes."]}}